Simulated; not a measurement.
{"material": "amorphous Sb₄₈Ge₁₂Te₄₀", "nominal_atomic_percent": {"Ge": 12.0, "Sb": 48.0, "Te": 40.0}, "how_its_cells_were_made": "A learned potential (a NEP) cooled 6 melts of about 100 atoms (starting temperature 1200 K) at 0.7 to 6.3 K/ps, under 0.3 GPa, and another, PET-MAD, annealed them. VASP, in r²SCAN+rVV10 without spin, then relaxed each glass's atoms and volume at 0 K. The melts were cooled under a load, which was chosen to bring six trial glasses near their measured densities. So fast a quench leaves more disorder than a real glass has, and the composition may really crystallise or unmix.", "remarks": ["Some of these results are doubtful; see the notes after them."], "cell": "Number 2 of 5. One cell's values scatter about the glass's.", "atoms_in_the_cell": {"Ge": 12, "Sb": 48, "Te": 40}, "structure": {"method": "A learned potential's quench, last relaxed in r²SCAN+rVV10 by our DFT code.", "cubic_cell_side_angstrom": 14.93, "positions_angstrom": {"Ge": [[6.87, 4.25, 7.23], [12.76, 13.97, 0.25], [0.94, 1.37, 10.32], [11.03, 3.14, 0.33], [5.78, 2.8, 12.87], [13.53, 11.84, 11.52], [7.68, 10.25, 13.12], [14.45, 12.65, 13.73], [3.12, 0.03, 10.4], [3.17, 6.82, 1.23], [10.3, 11.19, 2.07], [3.45, 13.89, 14.04]], "Sb": [[0.88, 7.93, 12.35], [1.45, 0.01, 2.08], [0.26, 3.49, 11.86], [14.62, 9.51, 5.69], [12.44, 10.22, 3.85], [5.22, 5.44, 2.33], [6.35, 2.16, 4.25], [11.59, 3.77, 10.07], [12.96, 1.56, 14.17], [9.55, 4.08, 2.6], [0.89, 10.99, 0.41], [4.32, 12.89, 11.71], [6.78, 8.64, 6.98], [7.75, 12.74, 7.25], [14.87, 5.41, 3.07], [10.67, 9.65, 9.19], [11.31, 0.88, 11.82], [0.78, 5.99, 0.32], [0.22, 9.08, 9.73], [3.46, 10.97, 7.63], [8.32, 11.58, 10.83], [6.23, 7.92, 12.86], [9.07, 4.55, 11.29], [10.38, 6.82, 12.5], [8.7, 2.61, 8.3], [11.36, 2.23, 3.91], [5.97, 10.41, 9.16], [12.86, 6.2, 10.97], [2.09, 4.21, 4.62], [9.3, 10.09, 6.6], [1.85, 3.46, 14.3], [8.18, 13.57, 4.47], [11.55, 6.66, 2.15], [8.96, 7.91, 1.54], [6.9, 14.1, 11.27], [8.33, 14.2, 14.22], [3.94, 6.46, 4.8], [1.95, 5.34, 10.52], [0.82, 2.37, 7.78], [3.52, 5.42, 7.97], [13.32, 0.03, 5.43], [6.48, 0.22, 8.57], [10.4, 5.02, 7.71], [0.68, 13.67, 6.6], [2.58, 10.22, 13.06], [11.47, 12.79, 5.93], [12.98, 1.6, 7.87], [3.06, 12.58, 1.42]], "Te": [[2.14, 0.44, 4.79], [7.74, 2.11, 1.74], [13.67, 14.76, 10.21], [2.34, 8.28, 3.32], [7.83, 5.4, 5.04], [10.24, 13.68, 8.3], [14.04, 13.45, 2.53], [13.94, 2.78, 2.48], [9.14, 2.57, 13.38], [8.75, 7.81, 10.27], [4.62, 2.95, 6.78], [8.0, 10.92, 3.38], [1.17, 11.66, 10.58], [13.34, 8.82, 1.57], [1.45, 11.58, 4.87], [4.46, 8.87, 0.08], [8.91, 1.46, 5.73], [3.7, 3.06, 2.56], [6.03, 5.95, 9.07], [8.03, 5.98, 14.76], [3.88, 14.12, 7.98], [5.02, 0.98, 14.73], [10.43, 13.0, 12.65], [5.15, 10.45, 5.44], [0.07, 5.04, 8.35], [1.02, 14.81, 13.5], [6.54, 12.05, 14.66], [13.32, 11.25, 7.56], [12.41, 7.46, 8.47], [4.42, 8.7, 10.76], [12.36, 4.04, 5.88], [9.96, 9.83, 14.54], [2.19, 8.32, 7.76], [13.32, 9.33, 12.64], [5.48, 14.36, 4.23], [10.39, 13.88, 1.59], [4.62, 2.2, 10.52], [12.32, 5.38, 14.58], [10.88, 8.17, 5.01], [4.02, 4.94, 13.31]]}}, "density": {"method": "The volume that VASP's r²SCAN+rVV10 gave after the learned potential's quench.", "known_error": "It was about 4% under the measured density in 32 chalcogenide glasses and films.", "g_per_cm3": 5.9}, "thermal_conductivity": {"method": "Calculated by the harmonic theory of Allen and Feldman, in r²SCAN+rVV10 without spin, by our plane-wave PAW DFT code. That relaxed the cell's atoms again at its volume, to 0.003 eV/Å, and found its force constants by perturbation theory, at 300 eV and Γ. They were interpolated to 4×4×4 wavevectors, with the long-ranged forces of the Born charges. A mode's diffusivity sums its couplings to the others by the heat flux, and we gave that sum's delta function a Gaussian's standard deviation of 0.28 meV, which is four spacings of the lower half of the modes. The modes have Bose–Einstein statistics, and the structure is frozen at every temperature. Anharmonicity, the long free paths of sound waves, any electrons' heat and a film's interfaces are left out.", "known_error": "It usually reads low, and it failed its check on changes. For about 35 chalcogenide glasses and films at room temperature, it gave a median of about 0.75 of the measured value, and 0.6 to 1.15 for eight in ten. Most bulk selenides read about 0.7, as did Ge₂Sb₂Te₅, the best-measured film, while one laboratory's films and two Te-rich glasses mostly read high. It followed the changes among bulk Ge–Ga–Se glasses, but among like tellurides it did worse than assuming none. Other temperatures are unchecked, and many such glasses soften or crystallise below 600 K.", "at_300_k_w_per_m_k": 0.155, "along_x_y_and_z_at_300_k_w_per_m_k": [0.163, 0.147, 0.155], "by_temperature_w_per_m_k": {"100 K": 0.146, "150 K": 0.152, "200 K": 0.154, "250 K": 0.155, "300 K": 0.155, "400 K": 0.156, "500 K": 0.156, "600 K": 0.156}}, "dielectric_response": {"method": "Perturbation theory in r²SCAN+rVV10 by our DFT code, on one shifted k-point, with the ions' part from the harmonic modes at Γ. One soft mode can dominate that part in a cell.", "known_error": "These weren't checked against measurements, and defect levels in a quenched cell's gap can inflate them. In 99 chalcogenide cells the electronic constant was a median 6% above that of a method in VASP, and the static one 9%. In this cell, the program warned that the k-points may be too few for this response.", "electronic_dielectric_constant": 27.2, "static_dielectric_constant": 53.1, "mean_born_charges_e": {"Ge": 1.65, "Sb": 1.56, "Te": -2.37}}, "notes_on_the_results": {"remarks": ["3 of the 6 melts showed Bragg peaks at first, and ended amorphous only when cooled again, faster.", "1 of the 6 melts ended with crystallites or stacked layers, and is left out."]}, "run_times": ["r²SCAN+rVV10 relaxation, perturbation theory with a field and Allen–Feldman sums in our DFT code (100 atoms): 3,320 s on 16 vCPUs (AMD EPYC)."]}